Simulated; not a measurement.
{"formula": "Ba2CuAlF9", "space_group": "P2_1", "property": "refractive index and optical absorption", "method": {"name": "r²SCAN by independent particles, moved to HSE06's gap, without excitons, local fields, phonons or spin–orbit coupling", "program": "dft", "known_error": "We have no test on magnets, and in our tests on 54 other crystals with direct gaps over 1.2 eV, it missed the refractive index measured below the gap by 3% on average."}, "notes": ["The onsets share the error of HSE06's gap. In our tests on 44 magnetic insulators of 3d metals, HSE06 missed the measured gap, mostly an edge of absorption, by 0.7 eV on average, and was usually too wide.", "Coordinates of k are in the reciprocal axes of the conventional cell.", "The remaining notes are on the crystal's structure and ground state.", "r²SCAN can choose the wrong magnetic order, or give one to a crystal that really has none."], "caution": "Some of these results are doubtful; see the notes after them.", "values": {"refractive_index_at_long_wavelengths": 1.48, "electronic_permittivity": 2.19, "refractive_index_at_589_nm": 1.49, "birefringence_at_long_wavelengths": 0.009, "birefringence_at_589_nm": 0.009, "abbe_number": 82, "onset_of_direct_absorption_at_1_per_μm_eV": 4.38, "onset_above_band_gap_eV": 0.07, "onset_of_direct_absorption_at_10_per_μm_eV": 4.39, "direct_absorption_at_589_nm_per_μm": 0, "efficiency_of_an_ideal_solar_cell_0.5_μm_thick_by_direct_absorption_percent": 0.0}, "structure": {"cell": {"a": 5.392, "b": 7.313, "c": 9.203, "beta": 90.46}, "sites": [["Ba", "2a", 0.2423, 0, 0.0565], ["Ba", "2a", 0.2497, 0.2256, 0.5838], ["Cu", "2a", 0.2497, 0.5163, 0.2327], ["Al", "2a", 0.2541, 0.7053, 0.6727], ["F", "2a", 0.0059, 0.6821, 0.1732], ["F", "2a", 0.0147, 0.8877, 0.6535], ["F", "2a", 0.0136, 0.5384, 0.6737], ["F", "2a", 0.2284, 0.3593, 0.0516], ["F", "2a", 0.25, 0.6976, 0.4749], ["F", "2a", 0.2632, 0.7262, 0.8621], ["F", "2a", 0.5061, 0.3868, 0.3482], ["F", "2a", 0.5062, 0.037, 0.3288], ["F", "2a", 0.5021, 0.1779, 0.8296]], "relaxed_in": "r²SCAN", "starting_structure": "a calculated one from the Materials Project"}, "ground_state": {"method": "r²SCAN", "program": "dft", "energy_above_hull_meV_per_atom": 18, "magnetic_order": "ferromagnetic", "kind_of_order_is_decided_in_this_method": false}, "notes_on_the_results": {"notes": ["Every transition is moved up by 3.26 eV, which makes the least direct gap 4.38 eV, as in HSE06. The band gap in HSE06 is 4.31 eV, and without phonons nothing is absorbed between the two.", "The transition across r²SCAN's least direct gap, at a point near k = (0.42, 0.04, 0.09), is weak: its Kane energy 2|p|²/m is 0.04 eV, as a mean over polarisations. That is summed over the 2 transitions within about 0.03 eV of the lowest. No transition at that point up to 3.0 eV higher has a mean Kane energy of 1 eV. But absorption is strong just above that gap, so the transition across the least direct gap doesn't describe the edge.", "Up to 11 eV, the mean ε₂, smoothed, has peaks of 0.26 at 7.7 eV and 0.54 at 9.1 eV.", "The shift exceeds the gap that it corrects, so the strength of the absorption near the edge is uncertain. Where that absorption is strong, the index is uncertain too, even at long wavelengths. In a magnet one shift for all transitions is crude, and those within an ion's own shell, which colour many such crystals, are missing.", "The remaining notes are on the crystal's structure and ground state.", "The magnetic order is undecided, since the lowest states are too close to rank with confidence.", "The gap depends on the order: in r²SCAN and on the same k-points, another state, with opposed spins and no net moment, has a gap that is 0.12 eV wider.", "Without a U, the gap in r²SCAN of a compound with moments on an open d shell can be several times too narrow."]}, "run_times": {"this_property": ["HSE06 single point with band energies (26 atoms, 24 k-points, bands at 6 k-points, spin-polarised): 2.6 min on 16 vCPUs (AMD EPYC).", "r²SCAN single point with independent-particle optics, 2 runs (26 atoms, 120 k-points, spin-polarised): 2.2 min (1 k-point for the optics, 54 empty bands) and 30 min (98 empty bands) on 16 vCPUs (AMD EPYC).", "Together these used 9.4 vCPU-hours."]}}